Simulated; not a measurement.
{"formula": "BaCuAgSn2", "space_group": "I-4m2", "property": "Bader charges", "method": {"name": "r²SCAN, with Bader's analysis of the density", "program": "our DFT code", "known_error": "In our tests on over 100 crystals, our DFT code's and VASP's mean charges of an element differed by 0.01 e in the median, and by about 0.3 e at most, in perchlorates, where our DFT code's match a calculation with all the electrons."}, "notes": ["A Bader charge is not an oxidation state: in a salt it's usually smaller, and in an alloy it also counts how the atoms share the space.", "Our own script averages the atoms' charges, and gives any maximum of the density on a bond between two like atoms of a non-metal or metalloid to those atoms.", "Electrons between the atoms, as in an electride, count as an atom's unless the density has a maximum there.", "The values leave out spin–orbit coupling."], "values": {"mean_charges_e": {"Ba": 1.27, "Cu": -0.23, "Ag": -0.44, "Sn": -0.3}, "mean_basin_volumes_Å3": {"Ba": 27.6, "Cu": 19.2, "Ag": 23.4, "Sn": 28.9}}, "structure": {"cell": {"a": 4.768, "c": 11.242}, "sites": [["Ba", "2a", 0, 0, 0], ["Cu", "2c", 0, 0.5, 0.25], ["Ag", "2d", 0, 0.5, 0.75], ["Sn", "4e", 0, 0, 0.3691]], "relaxed_in": "r²SCAN", "starting_structure": "a calculated one from the Alexandria database"}, "ground_state": {"method": "r²SCAN", "program": "our DFT code", "energy_above_hull_meV_per_atom": 52, "magnetic_order": "none"}, "run_times": {"this_property": ["Our DFT code, r²SCAN single point with Bader charges (5 atoms, 864 k-points): 24 s on 4 vCPUs (AMD EPYC)."]}}